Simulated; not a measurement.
{"formula": "KB5O7(OH)2·H2O", "space_group": "P2_1/c", "property": "refractive index and optical absorption", "method": {"name": "r²SCAN+rVV10 by independent particles, moved to HSE06's gap, without excitons, local fields, phonons or spin–orbit coupling", "program": "dft", "known_error": "In our tests on 54 crystals with direct gaps over 1.2 eV, it missed the refractive index measured below the gap by 3% on average, while Abbe numbers were about a quarter too high, and absorption near the edge was often only half the measured."}, "notes": ["Local fields would lower the index and the absorption most for light polarised perpendicular to its layers. In our tests on four layered semiconductors, that index less the one within the layers was 0.2 to 0.6 too high, so a large birefringence may be half the real one, and a small one many times too small or of the wrong sign.", "The onsets share the error of HSE06's gap. In our tests on 19 crystals other than halides to which it gave over 6 eV, HSE06 missed the measured gap, mostly an edge of absorption, by 0.65 eV on average, and was usually too narrow.", "The remaining notes are on the crystal's structure and ground state.", "The gap in r²SCAN+rVV10 is typically 20 to 30% too narrow, by our tests."], "structure": {"cell": {"a": 9.415, "b": 7.384, "c": 11.275, "beta": 97.55}, "sites": [["K", "4e", 0.1705, 0.068, 0.2331], ["H", "4e", 0.4057, 0.1784, 0.4848], ["H", "4e", 0.4071, 0.6925, 0.78], ["H", "4e", 0.4431, 0.6572, 0.6071], ["H", "4e", 0.4596, 0.0664, 0.7238], ["B", "4e", 0.068, 0.6917, 0.0656], ["B", "4e", 0.1329, 0.0921, 0.9281], ["B", "4e", 0.2041, 0.5497, 0.2451], ["B", "4e", 0.2485, 0.0242, 0.5372], ["B", "4e", 0.3297, 0.6133, 0.4501], ["O", "4e", 0.042, 0.1981, 0.986], ["O", "4e", 0.1062, 0.6854, 0.1851], ["O", "4e", 0.1202, 0.0775, 0.8081], ["O", "4e", 0.1387, 0.5909, 0.9884], ["O", "4e", 0.2358, -0.0021, 1.0023], ["O", "4e", 0.2776, 0.05, 0.6574], ["O", "4e", 0.3134, 0.6385, 0.33], ["O", "4e", 0.3189, 0.1098, 0.4557], ["O", "4e", 0.4377, 0.6975, 0.5208], ["O", "4e", 0.4432, 0.5895, 0.7371]], "relaxed_in": "r²SCAN+rVV10", "starting_structure": "a measured one from the Crystallography Open Database"}, "values": {"refractive_index_at_long_wavelengths": 1.53, "electronic_permittivity": 2.34, "refractive_index_at_589_nm": 1.54, "refractive_index_at_589_nm_by_polarisation": {"along b": 1.51, "at 6° from a": 1.53, "nearly perpendicular to the ab plane": 1.57}, "birefringence_at_long_wavelengths": 0.061, "birefringence_at_589_nm": 0.062, "abbe_number": 88, "onset_of_direct_absorption_at_1_per_μm_eV": 8.53, "onset_above_band_gap_eV": 0.36, "onset_of_direct_absorption_at_10_per_μm_eV": 8.97, "direct_absorption_at_589_nm_per_μm": 0, "efficiency_of_an_ideal_solar_cell_0.5_μm_thick_by_direct_absorption_percent": 0.0}, "ground_state": {"method": "r²SCAN+rVV10", "program": "dft", "energy_above_hull_meV_per_atom": 0, "magnetic_order": "none"}, "notes_on_the_results": {"notes": ["Every transition is moved up by 1.32 eV, which makes the least direct gap 8.16 eV, as in HSE06. That is also its band gap.", "The transition across r²SCAN+rVV10's least direct gap, at Γ, is weak: its Kane energy 2|p|²/m is 0.02 eV, as a mean over polarisations. The first transition at that point whose mean Kane energy is 1 eV or more lies 0.35 eV higher.", "Direct absorption that is under 1 per μm, but can still matter in a thick piece, begins at the least direct gap of 8.16 eV.", "Some polarisation reaches 1 per μm at 8.47 eV, and at 8.78 eV all of them do, a spread of 0.31 eV. The first polarisation lies at 5° from a and the last at 27° from c, 76° apart.", "Up to 15 eV, the mean ε₂, smoothed by 0.1 eV, has peaks of 2.2 at 10.2 eV and 2.3 at 11.4 eV."]}, "run_times": {"this_property": ["HSE06 single point with band energies (80 atoms, 8 k-points, bands at 4 k-points): 25 s on 32 vCPUs (AMD EPYC).", "r²SCAN+rVV10 single point with independent-particle optics (80 atoms, 24 k-points, 12-point k-mesh for the optics, 389 bands, k·p interpolation between the k-points): 58 s on 16 vCPUs (AMD EPYC).", "r²SCAN+rVV10 single point with independent-particle optics (80 atoms, 24 k-points, 1 k-point for the optics, 148 empty bands): 47 s on 16 vCPUs (AMD EPYC).", "Together these used 41 vCPU-minutes."]}}